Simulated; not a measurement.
{"material": "amorphous SiO₂/largely crystalline HfO₂ with an oxide layer of 50% In and 50% Li, at 3.6×10¹⁴ cations/cm²", "family": "thinner and thicker dipole layers between amorphous silica and largely crystalline hafnia", "design": {"dopant": "Li", "codopant": "In", "share": 50, "cations": 4}, "added_cations_1e14_per_cm2": {"In": 1.81, "Li": 1.81}, "method": "Learned potentials made this structure. NEP89 quenched the two films, and PET-MAD relaxed them, and then, with every mass set to 25 u, melted the middle of the stack at 5000 K, held it at 3200 K for 4.5 ps, cooled it to 1400 K in 9 ps and then to 100 K, and relaxed it. r²SCAN at 500 eV (PAW, Γ point, dipole correction) then relaxed it for up to 12 steps, towards 0.12 eV/Å. Atoms tagged 0 stayed where the potentials put them, and those tagged 2 moved as one body. The undoped stacks' and crystalline oxides' values were calculated beforehand in the DFT code, with the same PAW files. A threshold shift is the vacuum step of a blank, which is the same stack with a layer of HfO₂, less this stack's. The blank's layer has as many cations as this one. What HSE06 adds to the blank is taken from a blank with eight. No cell was tested for whether bonds still join the silica to the hafnia.", "check_against_measurements": "At this dose the method failed its check. With La, Al and Y, mean shifts from the blank were 0.165 V off, where predicting no shift gives 0.166, though the three came out in the measured order. From the stack with no layer, which wasn't the check's zero, they were 0.05 V off. The measured values were interpolated or scaled from other doses, and the other elements and quantities are unchecked at this one. No measured shift was compared for In. No measured shift was compared for Li.", "limits": "There is no silicon channel, gate metal or fixed charge, and the layer was put at the interface by hand. The potentials have no explicit long-range electrostatics. PET-MAD's energies favour large dipoles more than r²SCAN's do, so it probably exaggerates differences between layers. The slab's free faces can set its gap. The melt's height is fixed by an assumed volume for each oxide, which the added thickness mostly repeats.", "note": "This is one small glass. Its step scatters from glass to glass by 0.6 to 1.2 V, depending on the layer, so only the mean of many is a prediction. A state's shares are as the DFT code divides it among the atoms, and another division would give other shares.", "zero_of_the_shifts": "The blank only adds HfO₂ to HfO₂, which should shift nothing, yet its vacuum step lies 0.21 ± 0.05 V from that of the stack with no layer, for an unknown cause. So the zero of these shifts is unsure by about that much, and those from the blank were mostly more negative than the measured ones.", "threshold_shift_of_all_cells_V": {"mean": -0.477, "standard_error": 0.083, "cells": 128, "mean_from_the_stack_with_no_layer": -0.264}, "r2SCAN": {"vacuum_step_hafnia_less_silica_eV": -0.945, "slab_gap_eV": 3.469, "highest_filled_state_shares": {"O": 0.96, "Si": 0.0, "Hf": 0.03, "Li": 0.0, "In": 0.01}, "lowest_empty_state_shares": {"O": 0.48, "Si": 0.02, "Hf": 0.11, "Li": 0.01, "In": 0.38}, "threshold_shift_V": -0.458, "largest_force_left_eV_per_angstrom": 0.687, "dopants": {"In": {"effective_coordination_number": 4.83, "oxygen_bond_angstrom": 2.132, "share_of_its_oxygens_on_Si": 0.5, "share_of_its_oxygens_on_Hf": 0.62}, "Li": {"effective_coordination_number": 3.69, "oxygen_bond_angstrom": 2.033, "share_of_its_oxygens_on_Si": 0.5, "share_of_its_oxygens_on_Hf": 0.62}}, "Si_O_Si_bridges": 43, "oxygens_on_one_Si": 10, "O_O_bonds": 0}, "structure_from_the_learned_potentials": {"cell_angstrom": [10.5, 10.5, 27.0], "elements": "O O O Si O Si Si Si Si O O O Si O O Si O O Si O Si O O Si O Si O Si O Si O O O O O Si O O Si O Si O O O O O O Si O O O O O O O Si O Si Si Si Si O Si O O O O O Si O O O O Hf O Hf Hf O O O O O O O O O Hf Hf O O O Hf O Hf O O O O Hf O Hf O O O Hf O Hf Hf O O O O Hf Hf Hf O Hf Hf O Hf O O O Hf Hf Hf O O O Hf O Hf O O O O O O O O Hf O O O O Li Li O O O In In", "tags": "10100111100101111100001100001000111111010101001000010001111010110101010022122122122221112121112222212211211121221221111211112212122111212111122211111111", "positions_angstrom": [[2.861, 5.421, 10.026], [8.64, 5.703, 7.416], [2.274, 9.814, 8.963], [5.654, 4.928, 6.606], [6.681, 10.021, 8.715], [5.901, 0.918, 9.009], [9.323, 3.531, 13.696], [2.46, 6.47, 11.274], [1.607, 4.801, 9.139], [6.353, 4.644, 8.052], [8.553, 8.902, 7.298], [0.309, 3.442, 13.032], [1.719, 0.686, 8.397], [9.149, 1.503, 11.24], [7.281, 6.395, 11.697], [10.201, 0.549, 10.52], [4.674, 0.329, 9.916], [6.673, 10.203, 16.246], [2.967, 1.622, 5.828], [2.766, 3.223, 5.517], [8.082, 9.222, 8.795], [2.188, 3.916, 7.886], [7.764, 7.941, 9.728], [1.134, 4.158, 11.868], [8.873, 7.211, 5.269], [7.969, 4.474, 8.263], [9.904, 9.843, 5.257], [2.728, 4.519, 6.47], [8.528, 4.176, 12.441], [0.227, 0.651, 5.798], [0.451, 7.987, 6.638], [4.494, 1.259, 5.334], [6.209, 3.975, 11.568], [9.333, 10.04, 9.523], [8.211, 4.621, 9.849], [2.78, 8.341, 9.21], [0.969, 1.266, 9.734], [5.928, 8.729, 11.56], [8.563, 2.838, 5.875], [3.726, 3.846, 14.426], [8.208, 5.837, 5.845], [6.436, 2.008, 10.074], [2.876, 1.287, 7.422], [4.628, 2.226, 12.346], [8.455, 3.114, 7.488], [5.592, 3.574, 5.741], [1.237, 5.779, 12.091], [9.53, 8.482, 6.084], [0.432, 0.506, 7.413], [6.58, 5.996, 5.798], [1.726, 0.815, 5.136], [1.923, 7.779, 10.484], [4.114, 5.325, 6.732], [0.811, 6.047, 8.424], [7.326, 1.817, 5.459], [7.394, 7.979, 11.316], [3.637, 9.619, 11.97], [3.389, 2.736, 13.288], [4.68, 9.442, 10.762], [1.43, 6.865, 7.172], [6.09, 2.296, 11.667], [1.761, 5.754, 6.021], [7.592, 4.834, 11.344], [0.733, 4.012, 10.264], [8.563, 4.352, 5.189], [3.827, 6.528, 12.126], [5.712, 1.647, 7.573], [4.318, 8.301, 9.672], [5.797, 2.002, 6.002], [6.909, 1.246, 12.558], [2.737, 7.598, 7.803], [9.898, 2.016, 5.494], [8.238, 3.086, 20.051], [9.712, 10.084, 21.436], [4.517, 9.003, 15.134], [9.714, 3.085, 21.436], [1.874, 8.334, 20.332], [9.268, 6.966, 16.703], [0.508, 4.833, 21.803], [2.988, 6.584, 20.048], [9.731, 4.641, 17.705], [5.708, 6.586, 19.854], [8.566, 1.336, 21.864], [3.315, 4.835, 21.862], [8.236, 6.588, 20.052], [7.222, 3.056, 16.291], [5.762, 2.963, 17.728], [2.825, 8.286, 16.067], [0.507, 8.335, 21.806], [6.817, 8.315, 18.106], [5.707, 10.085, 19.855], [7.932, 8.523, 16.337], [4.459, 4.523, 17.444], [8.63, 0.303, 12.875], [0.461, 3.084, 19.848], [5.756, 1.334, 21.811], [2.99, 3.085, 20.047], [8.567, 8.337, 21.864], [4.461, 3.084, 21.438], [1.823, 10.083, 16.205], [7.125, 1.336, 20.34], [3.314, 1.336, 21.861], [8.335, 8.902, 12.207], [2.625, 3.55, 12.061], [7.126, 4.836, 20.338], [2.618, 1.459, 13.9], [5.417, 6.629, 17.57], [0.545, 10.24, 17.694], [0.458, 10.084, 19.849], [6.869, 4.927, 18.181], [0.459, 6.585, 19.849], [8.568, 4.837, 21.863], [5.396, 10.163, 17.746], [7.123, 8.336, 20.341], [1.877, 4.833, 20.332], [1.637, 1.364, 18.298], [2.986, 4.786, 16.101], [0.605, 3.084, 17.722], [1.636, 6.427, 16.099], [4.458, 10.084, 21.439], [1.35, 8.296, 18.099], [6.83, 6.65, 16.095], [1.758, 4.865, 18.207], [0.446, 6.439, 17.7], [1.876, 1.335, 20.332], [9.712, 6.585, 21.435], [8.616, 10.044, 14.793], [5.756, 4.834, 21.808], [9.875, 1.598, 17.081], [4.459, 6.583, 21.438], [5.711, 3.084, 19.854], [8.166, 5.085, 16.525], [4.512, 1.42, 17.289], [9.172, 9.685, 17.308], [3.314, 8.335, 21.86], [4.233, 8.472, 17.725], [0.507, 1.336, 21.803], [6.977, 1.282, 18.231], [1.782, 3.167, 16.181], [8.937, 2.023, 14.224], [8.188, 1.147, 16.157], [2.986, 10.085, 20.048], [8.236, 10.086, 20.052], [5.755, 8.335, 21.813], [4.109, 6.543, 16.012], [2.731, 1.379, 16.036], [4.374, 4.704, 11.477], [0.234, 10.314, 11.945], [9.163, 4.56, 14.902], [2.177, 8.398, 14.049], [1.931, 10.2, 13.114], [4.229, 8.081, 13.403]]}, "structure_after_r2SCAN": {"cell_angstrom": [10.5, 10.5, 27.0], "elements": "O O O Si O Si Si Si Si O O O Si O O Si O O Si O Si O O Si O Si O Si O Si O O O O O Si O O Si O Si O O O O O O Si O O O O O O O Si O Si Si Si Si O Si O O O O O Si O O O O Hf O Hf Hf O O O O O O O O O Hf Hf O O O Hf O Hf O O O O Hf O Hf O O O Hf O Hf Hf O O O O Hf Hf Hf O Hf Hf O Hf O O O Hf Hf Hf O O O Hf O Hf O O O O O O O O Hf O O O O Li Li O O O In In", "tags": "10100111100101111100001100001000111111010101001000010001111010110101010022122122122221112121112222212211211121221221111211112212122111212111122211111111", "positions_angstrom": [[2.905, 5.4, 9.971], [8.64, 5.703, 7.416], [2.197, 9.801, 9.012], [5.654, 4.928, 6.606], [6.681, 10.021, 8.715], [5.929, 0.933, 8.993], [9.509, 3.47, 13.498], [2.601, 6.395, 11.26], [1.634, 4.823, 9.112], [6.353, 4.644, 8.052], [8.553, 8.902, 7.298], [0.453, 3.218, 12.843], [1.719, 0.686, 8.397], [9.117, 1.594, 11.078], [7.175, 6.326, 11.606], [10.202, 0.656, 10.399], [4.71, 0.388, 9.923], [6.607, 10.318, 15.528], [2.967, 1.622, 5.828], [2.766, 3.223, 5.517], [8.082, 9.222, 8.795], [2.188, 3.916, 7.886], [7.8, 7.916, 9.692], [1.257, 4.021, 11.711], [8.873, 7.211, 5.269], [7.969, 4.474, 8.263], [9.904, 9.843, 5.257], [2.728, 4.519, 6.47], [8.891, 4.573, 12.466], [0.227, 0.651, 5.798], [0.451, 7.987, 6.638], [4.494, 1.259, 5.334], [6.58, 3.797, 11.793], [9.326, 10.055, 9.506], [8.276, 4.604, 9.836], [2.782, 8.338, 9.222], [0.982, 1.374, 9.672], [5.972, 8.722, 11.499], [8.563, 2.838, 5.875], [3.756, 3.97, 13.939], [8.208, 5.837, 5.845], [6.513, 2.065, 9.977], [2.876, 1.287, 7.422], [4.794, 2.178, 12.251], [8.455, 3.114, 7.488], [5.592, 3.574, 5.741], [1.485, 5.589, 12.151], [9.53, 8.482, 6.084], [0.432, 0.506, 7.413], [6.58, 5.996, 5.798], [1.726, 0.815, 5.136], [2.0, 7.714, 10.517], [4.114, 5.325, 6.732], [0.811, 6.047, 8.424], [7.326, 1.817, 5.459], [7.381, 7.905, 11.263], [3.713, 9.672, 11.986], [3.452, 2.662, 12.998], [4.717, 9.486, 10.756], [1.43, 6.865, 7.172], [6.253, 2.168, 11.593], [1.761, 5.754, 6.021], [7.768, 4.83, 11.357], [0.687, 4.057, 10.179], [8.563, 4.352, 5.189], [3.988, 6.542, 12.065], [5.712, 1.647, 7.573], [4.331, 8.386, 9.63], [5.797, 2.002, 6.002], [6.91, 0.897, 12.316], [2.737, 7.598, 7.803], [9.898, 2.016, 5.494], [8.0, 3.272, 19.307], [9.474, 10.271, 20.692], [4.166, 9.533, 15.042], [9.476, 3.271, 20.692], [1.637, 8.521, 19.589], [9.126, 6.937, 15.752], [0.27, 5.019, 21.059], [2.75, 6.771, 19.304], [9.384, 4.902, 17.294], [5.471, 6.773, 19.11], [8.329, 1.522, 21.12], [3.078, 5.021, 21.118], [7.998, 6.774, 19.308], [6.888, 3.301, 15.524], [5.446, 3.13, 17.014], [2.474, 8.389, 15.714], [0.269, 8.522, 21.062], [6.522, 8.464, 17.34], [5.47, 10.271, 19.111], [7.89, 8.62, 15.728], [4.206, 4.797, 16.807], [8.727, 0.171, 12.638], [0.223, 3.27, 19.104], [5.518, 1.521, 21.067], [2.752, 3.271, 19.304], [8.329, 8.523, 21.121], [4.224, 3.27, 20.694], [1.432, 10.171, 15.412], [6.887, 1.522, 19.596], [3.077, 1.522, 21.117], [8.388, 8.698, 12.213], [2.677, 3.261, 11.685], [6.889, 5.022, 19.594], [2.698, 1.465, 13.722], [5.225, 6.778, 16.88], [0.23, 10.416, 16.991], [0.221, 10.27, 19.105], [6.639, 5.095, 17.462], [0.221, 6.772, 19.105], [8.33, 5.024, 21.119], [5.091, 10.155, 16.836], [6.885, 8.523, 19.597], [1.639, 5.02, 19.589], [1.367, 1.577, 17.517], [2.739, 4.959, 15.475], [0.238, 3.28, 16.931], [1.442, 6.559, 15.529], [4.221, 10.271, 20.695], [1.19, 8.457, 17.387], [6.652, 6.761, 15.39], [1.454, 5.007, 17.467], [0.131, 6.586, 17.042], [1.638, 1.522, 19.588], [9.474, 6.772, 20.692], [8.801, 10.152, 14.56], [5.518, 5.021, 21.064], [9.52, 1.603, 16.567], [4.222, 6.77, 20.694], [5.473, 3.27, 19.11], [7.955, 5.188, 15.914], [4.282, 1.534, 16.621], [9.08, 9.309, 17.05], [3.076, 8.521, 21.116], [3.937, 8.403, 17.283], [0.269, 1.522, 21.06], [6.766, 1.562, 17.464], [1.609, 3.342, 15.524], [8.772, 2.063, 13.767], [7.834, 1.419, 15.547], [2.749, 10.272, 19.304], [7.998, 10.272, 19.308], [5.517, 8.521, 21.069], [3.974, 6.8, 15.152], [2.502, 1.568, 15.671], [4.788, 4.822, 12.199], [0.224, 10.394, 11.81], [9.501, 4.143, 14.958], [2.162, 8.269, 13.665], [1.892, 10.204, 13.092], [4.265, 8.114, 13.387]]}, "run_times": ["melt and quench of 2 cells with the learned potential PET-MAD, 64 runs (152 atoms): 3,425 to 6,943 s each on 4 vCPUs (AMD EPYC, Intel Xeon).", "r²SCAN relaxation, 128 runs (152 atoms): 103 to 882 s each on 16 vCPUs (AMD EPYC, Intel Xeon).", "HSE06 single point, 4 runs (152 atoms): 341 to 690 s each on 16 vCPUs (AMD EPYC, Intel Xeon)."]}